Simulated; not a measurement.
{"material": "Na(110) on Sn-ended Zr₂SnC(0001) (211 MAX structure)", "family": "metal films on conducting carbides and nitrides", "design": {"metal": "Na(110)", "substrate": "Zr2SnC(0001):Sn"}, "interface": "Na(110) on Sn-ended Zr₂SnC(0001) (211 MAX structure)", "metal_structure": "bcc", "model": "A clean film on a clean face, at 0 K. It is strained to a common cell with at least six of its atoms to a layer, and never to a smaller one or a multiple of that, even where the two lattices match, so it usually meets the face at many different sites. The work of adhesion is the work to part them, or twice the metal's surface energy if that is less. The contact angle follows from it by the Young–Dupré equation.", "method": "r²SCAN+rVV10 with PAW at 450 eV, in the DFT code. The learned potential PET-MAD searched for the face's reconstruction and the film's placing, and DFT relaxed the lowest that it found, with the ceramic's lower half held and the film's outer layers rigid. There is no dipole correction. Each material's crystal and surface energy, and an insulator's band edges, were calculated once beforehand, and aren't among this design's timed runs.", "check_against_measurements": {"summary": "The work of adhesion was compared with published wetting, mostly read at second hand (Samsonov 1980, Xiao 1996, Nicholas 1998, Frage 2002, and others). Nearly all is of liquid drops, whose works were divided by 0.78, the median ratio of the liquids' measured tensions to the calculated surface energies. Only six pairs on these crystals were scored, too few for a verdict. Changes between Ag, Cu, Co and Ni on TiN were 0.89 J/m² off, against 1.68 for predicting none. The one change of substrate was 2.7 J/m² off, against a single doubtful angle for Co on ZrN, so the least change is supported only for a change of metal. On TiN and TiC, Ag, Cu, Co and Sn came out 0.5 to 1.2 J/m² too high. Pairs that reacted in the laboratory or were disputed were left out, though some are allowed here, such as Co on TiC. The angle was not scored, and the height is unchecked. Those six are all on the rock salt structure. Two that were found later, Cu on Mo₂C and Ag on Ti₂SnC, were missed by 0.1 and 0.2 J/m². The second was calculated to wet fully, so its value is just twice silver's surface energy. The other structures are unchecked, as are films of Sb, Bi and compounds.", "properties": {"work of adhesion": {"bar": "missed, with an error in a change of 1.30 J/m² where at most 0.45 was allowed, on 4 independent changes where 8 were needed", "least_change_taken_as_resolved": "1.5 J/m²"}}}, "warnings": ["This face's ending names its highest atoms, or an ionic crystal's highest cation, which needn't make up its whole outer plane."], "work_of_adhesion_J_per_m2": 0.53, "work_to_part_J_per_m2": 1.65, "work_to_part_before_sides_relax_J_per_m2": 1.7, "work_to_part_by_PET_MAD_J_per_m2": 1.4, "contact_angle_degrees": 0, "metal_surface_energy_J_per_m2": 0.26, "ceramic_surface_energy_mean_of_both_faces_J_per_m2": 2.14, "first_layer_above_highest_ceramic_atom_angstrom": 2.53, "first_layer_to_nearest_ceramic_atom": {"Na–Sn": {"least_angstrom": 3.1, "mean_angstrom": 3.12}, "Na–Zr": {"least_angstrom": 5.03, "mean_angstrom": 5.15}, "Na–C": {"least_angstrom": 6.29, "mean_angstrom": 6.42}}, "in_the_top_angstrom_of_a_cell_of_the_bare_face": "1 Sn", "area_angstrom2": 98.1, "film_principal_strains": [-0.0005, -0.0207], "angle_as_laid_between_film_shortest_in_plane_bond_and_face_shortest_repeat_degrees": 5.8, "k_mesh": [4, 2, 1], "crystals": ["Zr₂SnC is indexed in P63/mmc, with a = 3.366 Å, c = 14.620 Å, as DFT relaxed it. It started from the Materials Project's entry mp-4613, which PET-MAD relaxed first."], "structure_relaxed_by_PET_MAD": {"cell_angstrom": [[5.048, -2.915, 0.0], [8.414, 14.573, 0.0], [0.0, 0.0, 34.956]], "elements": ["Sn", "Sn", "Sn", "Sn", "Sn", "Sn", "Sn", "Sn", "Sn", "Sn", "Zr", "Zr", "Zr", "Zr", "Zr", "Zr", "Zr", "Zr", "Zr", "Zr", "C", "C", "C", "C", "C", "C", "C", "C", "C", "C", "Zr", "Zr", "Zr", "Zr", "Zr", "Zr", "Zr", "Zr", "Zr", "Zr", "Sn", "Sn", "Sn", "Sn", "Sn", "Sn", "Sn", "Sn", "Sn", "Sn", "Zr", "Zr", "Zr", "Zr", "Zr", "Zr", "Zr", "Zr", "Zr", "Zr", "C", "C", "C", "C", "C", "C", "C", "C", "C", "C", "Zr", "Zr", "Zr", "Zr", "Zr", "Zr", "Zr", "Zr", "Zr", "Zr", "Na", "Na", "Na", "Na", "Na", "Na", "Na", "Na", "Na", "Na", "Na", "Na", "Na", "Na", "Na", "Na", "Na", "Na", "Na", "Na", "Na", "Na", "Na", "Na", "Na", "Na", "Na", "Na", "Na", "Na", "Na", "Na"], "positions_angstrom": [[8.304, 6.873, 17.784], [6.677, 9.732, 17.777], [6.603, 3.948, 17.79], [4.899, 6.894, 17.803], [5.071, 0.988, 17.789], [3.31, 3.93, 17.777], [11.866, 12.584, 17.841], [1.765, 0.967, 17.826], [10.105, 9.676, 17.796], [8.468, 12.56, 17.832], [10.073, 7.774, 15.31], [8.402, 10.682, 15.322], [8.383, 4.872, 15.305], [6.701, 7.78, 15.306], [6.714, 1.959, 15.309], [5.023, 4.876, 15.307], [5.052, -0.97, 15.334], [3.361, 1.954, 15.32], [11.78, 10.679, 15.337], [1.689, -0.976, 15.344], [6.723, 11.661, 14.075], [10.097, 11.657, 14.086], [5.023, 8.753, 14.06], [8.395, 8.75, 14.065], [3.342, 5.842, 14.06], [6.705, 5.841, 14.059], [1.673, 2.919, 14.073], [5.03, 2.926, 14.064], [0.003, -0.004, 14.089], [3.364, -0.002, 14.084], [8.393, 6.812, 12.815], [6.716, 9.726, 12.819], [6.71, 3.898, 12.815], [5.026, 6.813, 12.814], [5.037, 0.974, 12.825], [3.348, 3.895, 12.818], [3.364, -1.943, 12.837], [1.678, 0.971, 12.833], [10.089, 9.723, 12.827], [8.412, 12.633, 12.834], [10.097, 7.772, 10.399], [8.414, 10.687, 10.399], [8.414, 4.858, 10.399], [6.731, 7.772, 10.399], [6.731, 1.943, 10.399], [5.048, 4.858, 10.399], [5.048, -0.972, 10.399], [3.366, 1.943, 10.399], [11.779, 10.687, 10.399], [1.683, -0.972, 10.399], [8.412, 6.805, 7.977], [6.73, 9.72, 7.977], [6.73, 3.89, 7.977], [5.047, 6.805, 7.977], [5.047, 0.976, 7.977], [3.364, 3.89, 7.977], [3.364, -1.939, 7.977], [1.681, 0.976, 7.977], [10.095, 9.72, 7.977], [8.412, 12.634, 7.977], [11.778, 8.748, 6.723], [10.095, 11.663, 6.723], [10.095, 5.834, 6.723], [8.412, 8.748, 6.723], [8.412, 2.919, 6.723], [6.73, 5.834, 6.723], [6.73, 0.004, 6.723], [5.047, 2.919, 6.723], [5.047, -2.91, 6.723], [3.364, 0.004, 6.723], [10.095, 7.777, 5.5], [8.412, 10.691, 5.5], [8.412, 4.862, 5.5], [6.729, 7.777, 5.5], [6.729, 1.947, 5.5], [5.047, 4.862, 5.5], [5.047, -0.967, 5.5], [3.364, 1.947, 5.5], [11.778, 10.691, 5.5], [1.681, -0.967, 5.5], [5.378, -0.769, 20.376], [9.076, -0.494, 20.392], [7.894, 2.806, 20.37], [11.495, 3.123, 20.343], [9.952, 6.441, 20.379], [13.396, 7.054, 20.389], [11.79, 10.369, 20.377], [6.862, -3.924, 20.375], [4.317, -2.444, 23.492], [7.894, -2.1, 23.484], [6.449, 1.167, 23.437], [10.05, 1.528, 23.442], [8.583, 4.81, 23.466], [12.158, 5.182, 23.44], [10.666, 8.483, 23.444], [14.219, 8.861, 23.486], [5.296, -0.577, 26.479], [8.872, -0.213, 26.479], [7.399, 3.066, 26.479], [10.975, 3.43, 26.479], [9.503, 6.709, 26.479], [13.079, 7.074, 26.479], [11.606, 10.353, 26.479], [6.768, -3.856, 26.479], [4.244, -2.399, 29.456], [7.82, -2.034, 29.456], [6.348, 1.244, 29.456], [9.923, 1.609, 29.456], [8.451, 4.888, 29.456], [12.027, 5.252, 29.456], [10.554, 8.531, 29.456], [14.13, 8.895, 29.456]]}, "structure_relaxed_by_DFT": {"cell_angstrom": [[5.048, -2.915, 0.0], [8.414, 14.573, 0.0], [0.0, 0.0, 34.956]], "elements": ["Sn", "Sn", "Sn", "Sn", "Sn", "Sn", "Sn", "Sn", "Sn", "Sn", "Zr", "Zr", "Zr", "Zr", "Zr", "Zr", "Zr", "Zr", "Zr", "Zr", "C", "C", "C", "C", "C", "C", "C", "C", "C", "C", "Zr", "Zr", "Zr", "Zr", "Zr", "Zr", "Zr", "Zr", "Zr", "Zr", "Sn", "Sn", "Sn", "Sn", "Sn", "Sn", "Sn", "Sn", "Sn", "Sn", "Zr", "Zr", "Zr", "Zr", "Zr", "Zr", "Zr", "Zr", "Zr", "Zr", "C", "C", "C", "C", "C", "C", "C", "C", "C", "C", "Zr", "Zr", "Zr", "Zr", "Zr", "Zr", "Zr", "Zr", "Zr", "Zr", "Na", "Na", "Na", "Na", "Na", "Na", "Na", "Na", "Na", "Na", "Na", "Na", "Na", "Na", "Na", "Na", "Na", "Na", "Na", "Na", "Na", "Na", "Na", "Na", "Na", "Na", "Na", "Na", "Na", "Na", "Na", "Na"], "positions_angstrom": [[8.304, 6.873, 17.784], [6.677, 9.732, 17.777], [6.603, 3.948, 17.79], [4.899, 6.894, 17.803], [5.071, 0.988, 17.789], [3.31, 3.93, 17.777], [11.866, 12.584, 17.841], [1.765, 0.967, 17.826], [10.105, 9.676, 17.796], [8.468, 12.56, 17.832], [10.073, 7.774, 15.31], [8.402, 10.682, 15.322], [8.383, 4.872, 15.305], [6.701, 7.78, 15.306], [6.714, 1.959, 15.309], [5.023, 4.876, 15.307], [5.052, -0.97, 15.334], [3.361, 1.954, 15.32], [11.78, 10.679, 15.337], [1.689, -0.976, 15.344], [6.723, 11.661, 14.075], [10.097, 11.657, 14.086], [5.023, 8.753, 14.06], [8.395, 8.75, 14.065], [3.342, 5.842, 14.06], [6.705, 5.841, 14.059], [1.673, 2.919, 14.073], [5.03, 2.926, 14.064], [0.003, -0.004, 14.089], [3.364, -0.002, 14.084], [8.393, 6.812, 12.815], [6.716, 9.726, 12.819], [6.71, 3.898, 12.815], [5.026, 6.813, 12.814], [5.037, 0.974, 12.825], [3.348, 3.895, 12.818], [3.364, -1.943, 12.837], [1.678, 0.971, 12.833], [10.089, 9.723, 12.827], [8.412, 12.633, 12.834], [10.097, 7.772, 10.399], [8.414, 10.687, 10.399], [8.414, 4.858, 10.399], [6.731, 7.772, 10.399], [6.731, 1.943, 10.399], [5.048, 4.858, 10.399], [5.048, -0.972, 10.399], [3.366, 1.943, 10.399], [11.779, 10.687, 10.399], [1.683, -0.972, 10.399], [8.412, 6.805, 7.977], [6.73, 9.72, 7.977], [6.73, 3.89, 7.977], [5.047, 6.805, 7.977], [5.047, 0.976, 7.977], [3.364, 3.89, 7.977], [3.364, -1.939, 7.977], [1.681, 0.976, 7.977], [10.095, 9.72, 7.977], [8.412, 12.634, 7.977], [11.778, 8.748, 6.723], [10.095, 11.663, 6.723], [10.095, 5.834, 6.723], [8.412, 8.748, 6.723], [8.412, 2.919, 6.723], [6.73, 5.834, 6.723], [6.73, 0.004, 6.723], [5.047, 2.919, 6.723], [5.047, -2.91, 6.723], [3.364, 0.004, 6.723], [10.095, 7.777, 5.5], [8.412, 10.691, 5.5], [8.412, 4.862, 5.5], [6.729, 7.777, 5.5], [6.729, 1.947, 5.5], [5.047, 4.862, 5.5], [5.047, -0.967, 5.5], [3.364, 1.947, 5.5], [11.778, 10.691, 5.5], [1.681, -0.967, 5.5], [5.378, -0.769, 20.376], [9.076, -0.494, 20.392], [7.894, 2.806, 20.37], [11.495, 3.123, 20.343], [9.952, 6.441, 20.379], [13.396, 7.054, 20.389], [11.79, 10.369, 20.377], [6.862, -3.924, 20.375], [4.317, -2.444, 23.492], [7.894, -2.1, 23.484], [6.449, 1.167, 23.437], [10.05, 1.528, 23.442], [8.583, 4.81, 23.466], [12.158, 5.182, 23.44], [10.666, 8.483, 23.444], [14.219, 8.861, 23.486], [5.296, -0.577, 26.479], [8.872, -0.213, 26.479], [7.399, 3.066, 26.479], [10.975, 3.43, 26.479], [9.503, 6.709, 26.479], [13.079, 7.074, 26.479], [11.606, 10.353, 26.479], [6.768, -3.856, 26.479], [4.244, -2.399, 29.456], [7.82, -2.034, 29.456], [6.348, 1.244, 29.456], [9.923, 1.609, 29.456], [8.451, 4.888, 29.456], [12.027, 5.252, 29.456], [10.554, 8.531, 29.456], [14.13, 8.895, 29.456]]}, "work_of_adhesion_is_capped": "The calculated work to part is larger than the metal's own work of cohesion, so the work of adhesion is the latter. The work to part is the interface's, and a margin of under about 0.1 J/m² doesn't settle which would break first.", "run_times": ["search of a film's placings with PET-MAD (112 atoms): 45 s on 16 vCPUs (Intel Xeon).", "r²SCAN+rVV10 relaxation of a slab, 5 runs (32 to 112 atoms): 19 to 167 s each on 16 vCPUs (AMD EPYC, Intel Xeon)."]}